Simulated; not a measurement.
{"formula": "HfTiPd", "space_group": "P4/nmm", "property": "relaxed structure and formation energy", "method": {"name": "r²SCAN", "program": "dft", "known_error": "On alloys and other crystals with few anions or none in our tests, it missed measured formation enthalpies by 0.05 eV per atom and volumes by 1.5% on average. Its competing phases and elements may have used any of our builds. Put on one zero, their energies agreed within 0.13 meV per atom in nine of ten, but about one magnetic run in fifty ended in another state."}, "notes": ["A learned potential took the relaxation's first steps, and DFT finished it. No distortion of lower symmetry was looked for, except any that an order of spins or orbitals brings, so the crystal may be unstable against one.", "The values with spin–orbit coupling rest on a further run, with no atom moved. All the others leave it out.", "The hull is built from a list of measured and predicted phases of these elements, in the same method. Most of those were relaxed by a learned potential and then loosely by DFT, which in a few left the potential's cell as it was.", "In our tests the cohesive energies of 22 transition metals missed by 0.4 eV per atom on average, and a compound carries its elements' errors in proportion.", "The states at the Fermi level are averaged over about 0.1 eV.", "The formation energy is relative to hcp Hf, ω-Ti (lower in r²SCAN than its usual form) and fcc Pd (ferromagnetic in r²SCAN, unlike the real metal; the moments lower that metal by about 10 meV per Pd atom).", "Our list of phases has no other structure of this formula, so none was compared."], "structure": {"origin_choice": 2, "cell": {"a": 3.182, "c": 10.43}, "sites": [["Hf", "2c", 0.25, 0.25, 0.0989], ["Ti", "2c", 0.25, 0.25, 0.4203], ["Pd", "2c", 0.25, 0.25, 0.7282]], "relaxed_in": "r²SCAN", "before_relaxation": {"source": "a calculated one from the Open Quantum Materials Database", "space_group": "P4/nmm", "origin_choice": 2, "cell": {"a": 3.198, "c": 10.359}, "sites": [["Hf", "2c", 0.25, 0.25, 0.0988], ["Ti", "2c", 0.25, 0.25, 0.4215], ["Pd", "2c", 0.25, 0.25, 0.7276]]}}, "values": {"formation_energy_eV_per_atom": -0.471, "energy_above_hull_meV_per_atom": 13, "cohesive_energy_eV_per_atom": 5.52, "band_gap_eV": 0.0, "states_at_fermi_level_per_eV_per_atom": 0.6, "unenhanced_sommerfeld_coefficient_mJ_per_K2_per_mol_of_atoms": 1.41, "density_g_per_cm3": 10.46, "volume_Å3_per_atom": 17.6, "magnetic_order": "none", "formation_energy_with_spin_orbit_eV_per_atom": -0.471, "band_gap_with_spin_orbit_eV": 0.0, "states_at_fermi_level_with_spin_orbit_per_eV_per_atom": 0.6, "dimensions_of_bonding": 3, "is_polar": false, "nearest_neighbours_Å": {"Ti–Pd": 2.73, "Hf–Pd": 2.88}, "neighbours": {"Hf": "4 Pd at 2.88 Å, 8 Hf (4 at 3.05 and 4 at 3.18 Å) and 1 Ti at 3.35 Å", "Ti": "5 Pd (4 at 2.73 and 1 at 3.21 Å), 8 Ti (4 at 2.80 and 4 at 3.18 Å) and 1 Hf at 3.35 Å", "Pd": "5 Ti (4 at 2.73 and 1 at 3.21 Å), 4 Hf at 2.88 Å and 4 Pd at 3.18 Å"}, "lowest_mixture_of_other_formulas": [{"formula": "Hf2Pd", "space_group": "I4/mmm", "share_of_atoms": 0.5, "formation_energy_eV_per_atom": -0.514, "structure_is_from": "the Materials Project"}, {"formula": "Ti2Pd", "space_group": "I4/mmm", "share_of_atoms": 0.5, "formation_energy_eV_per_atom": -0.453, "structure_is_from": "the Materials Project"}], "energy_above_that_mixture_meV_per_atom": 13}, "notes_on_the_results": {"notes": ["The relaxed crystal is itself among the listed phases, one from Alexandria.", "No lower state came from starting with parallel or opposed spins."]}, "run_times": {"relaxation_and_ground_state": ["The learned potential PET-MAD, first guess at the structure, which DFT may not use (6 atoms): 11 s on 4 vCPUs (Intel Xeon).", "r²SCAN single point, 9 runs: from 7 s (6 atoms, 288 k-points, light settings) to 34 s (12 atoms, 144 k-points, spin-polarised, light settings) on 4 vCPUs (AMD EPYC), summing to 2.3 min.", "r²SCAN single point (12 atoms, 144 k-points, spin-polarised, light settings): 14 s on 16 vCPUs (AMD EPYC).", "r²SCAN relaxation (6 atoms, 392 k-points, 6 steps): 19 s on 4 vCPUs (AMD EPYC).", "r²SCAN single point with band energies (6 atoms, 432 k-points, bands at 207 k-points): 20 s on 4 vCPUs (AMD EPYC).", "r²SCAN single point with density of states (6 atoms, 243 k-points, 1,944-point k-mesh for the density of states): 18 s on 4 vCPUs (AMD EPYC).", "r²SCAN+SOC single point with density of states (6 atoms, 243 k-points, 1,944-point k-mesh for the density of states): 24 s on 16 vCPUs (AMD EPYC).", "Together these used 24 vCPU-minutes."]}}